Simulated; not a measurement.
{"formula": "VO(OH)", "space_group": "Pnma", "property": "relaxed structure and formation energy", "method": {"name": "r²SCAN+U (U = 1 eV on V)", "program": "dft", "known_error": "On oxides and halides with a U in our tests, it missed measured formation enthalpies by 0.03 eV per atom and volumes by 1% on average. Its competing phases and elements may have used any of our builds. Put on one zero, their energies agreed within 0.13 meV per atom in nine of ten, but about one magnetic run in fifty ended in another state."}, "notes": ["A learned potential took the relaxation's first steps, and DFT finished it. No distortion of lower symmetry was looked for, except any that an order of spins or orbitals brings, so the crystal may be unstable against one.", "The hull is built from a list of measured and predicted phases of these elements, in the same method. Most of those were relaxed by a learned potential and then loosely by DFT, which in a few left the potential's cell as it was.", "The energies of the metals with a U, and of O₂, F₂ and Cl₂, each have a shift that is fitted to measured formation enthalpies.", "The formation energy leaves out zero-point energy, which matters with so much hydrogen.", "A label such as O1 counts that element's sites, in the structure's order.", "The formation energy is relative to V's fitted energy, O₂'s fitted energy and H₂ molecules.", "The relaxed crystal is itself among the listed phases, one from the Materials Project.", "In our tests on oxides, the gap in r²SCAN with a U missed measured ones by 0.5 eV on average, and was about as often too wide as too narrow.", "r²SCAN+U can choose the wrong magnetic order, or give one to a crystal that really has none."], "caution": "Some of these results are doubtful; see the notes after them.", "values": {"formation_energy_eV_per_atom": -2.012, "energy_above_hull_meV_per_atom": 0, "band_gap_eV": 0.81, "gap_is_direct": true, "least_direct_gap_eV": 0.81, "density_g_per_cm3": 3.96, "volume_Å3_per_atom": 8.79, "magnetic_order": "ferromagnetic", "kind_of_order_is_decided_in_this_method": true, "net_moment_μB_per_formula_unit": 2.0, "dimensions_of_bonding": 3, "is_polar": false, "nearest_neighbours_Å": {"O–H": 0.98, "V–O": 1.91}, "neighbours": {"V": "6 O at 1.91 to 2.12 Å [VO₆ octahedron, uneven bonds, angles 76 to 102°]", "O1": "1 H at 1.84 Å (bonded to another atom) and 3 V (1 at 1.91 and 2 at 1.99 Å)", "O2": "1 H at 0.98 Å and 3 V (1 at 2.09 and 2 at 2.12 Å)", "H": "1 O at 0.98 Å, facing 1 O at 1.84 Å (O–H···O 159°)"}, "shortest_distances_of_other_pairs_Å": {"V–V": 3.09}, "lowest_mixture_of_other_formulas": [{"formula": "V(OH)3", "space_group": "R-3", "share_of_atoms": 0.583, "formation_energy_eV_per_atom": -1.63, "structure_is_by_analogy": true}, {"formula": "V2O3", "space_group": "C2/c", "share_of_atoms": 0.417, "formation_energy_eV_per_atom": -2.517, "structure_is_from": "the Materials Project"}], "energy_above_that_mixture_meV_per_atom": -12}, "measured": ["Measured: density 4 g/cm³ (montroseite)."], "structure": {"cell": {"a": 9.863, "b": 3.086, "c": 4.621}, "sites": [["V", "4c", 0.1462, 0.25, 0.0521], ["O", "4c", 0.2978, 0.25, 0.7944], ["O", "4c", 0.4449, 0.25, 0.3068], ["H", "4c", 0.415, 0.25, 0.1048]], "relaxed_in": "r²SCAN+U (U = 1 eV on V)", "before_relaxation": {"source": "a calculated one from the Materials Project", "space_group": "Pnma", "cell": {"a": 9.843, "b": 3.081, "c": 4.592}, "sites": [["V", "4c", 0.1458, 0.25, 0.052], ["O", "4c", 0.2974, 0.25, 0.7924], ["O", "4c", 0.4452, 0.25, 0.3041], ["H", "4c", 0.414, 0.25, 0.1008]]}}, "notes_on_the_results": {"notes": ["Through its 6 O, V shares edges with 4 V, and corners with 4 V (V–O–V 125°).", "Another structure of this formula, one built by analogy in space group Pc, lies 11 meV per atom above the crystal.", "Occupations of the d shells' natural orbitals, out of 1 for each spin, with U = 1 eV on V: V, majority 0.99, 0.96, 0.27, 0.24, 0.18 and minority 0.20, 0.19, 0.09, 0.07, 0.06.", "The electrons with a U may settle in several states, and this is the lowest that a search found in this cell.", "The band gap is direct, at a point near k = (0, 0.24, 0). Both edges of the gap belong to the majority spin. Here k is in the reciprocal axes of the conventional cell."]}, "run_times": {"relaxation_and_ground_state": ["The learned potential PET-OMat, first guess at the structure, which DFT may not use (16 atoms): 11 s on 4 vCPUs (AMD EPYC).", "r²SCAN+U single point, 13 runs: from 8 s (16 atoms, 80 k-points, light settings) to 31 s (16 atoms, 80 k-points, spin-polarised, light settings) on 4 vCPUs (Intel Xeon), summing to 4.0 min.", "r²SCAN+U single point, 14 runs (spin-polarised): from 6 s (32 atoms, 48 k-points, light settings) to 99 s (32 atoms, 128 k-points) on 16 vCPUs (Intel Xeon), summing to 5.3 min.", "r²SCAN+U search for the lowest filling of the orbitals, 2 runs (16 atoms, 30 k-points, spin-polarised, light settings): 17 to 92 s each on 4 vCPUs (Intel Xeon).", "r²SCAN+U relaxation, 3 runs (spin-polarised): from 16 s (16 atoms, 140 k-points, 8 steps) to 49 s (64 atoms, 16 k-points, 7 steps) on 16 vCPUs (Intel Xeon), summing to 1.8 min.", "r²SCAN+U single point with band energies, 3 runs (16 atoms, 256 k-points, spin-polarised): from 10 s (bands at 21 k-points) to 25 s (bands at 179 k-points) on 16 vCPUs (Intel Xeon), summing to 48 s.", "Together these used 2.5 vCPU-hours."]}}